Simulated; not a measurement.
{"formula": "GaBr3", "space_group": "P2_1/c", "property": "relaxed structure and ground state", "method": {"name": "r²SCANh", "program": "dft", "in_general": "The crystal is relaxed with density functional theory in a plane-wave PAW code, using r²SCANh, a hybrid of r²SCAN with a tenth of exact exchange, with spin. DFT starts from a learned potential's guess (PET-MAD or PET-OMat) where that lies near the starting structure, and from the starting structure too where the guess goes far. A few collinear magnetic orders are tried wherever a moment survives, and the relaxation keeps the starting symmetry unless such an order lowers it. All this is at 0 K, for perfectly ordered crystals, without zero-point energy, spin–orbit coupling, a Hubbard U or long-range dispersion forces. Here r²SCAN relaxes each crystal first and searches its magnetic orders. r²SCANh then relaxes it again on a coarser k-mesh, and its energy is corrected to the usual mesh by the change that r²SCAN shows between the two. That leaves an error of about 2 meV per atom in an insulator, and up to 20 in a metal. Where both functionals give a crystal no moments and a gap of over 0.15 eV, and r²SCAN shows that the coarser mesh displaces its structure, that is corrected in the same way."}, "values": {"volume_Å3_per_atom": 34.92, "density_g_per_cm3": 3.68, "formation_energy_eV_per_atom": -0.978, "band_gap_eV": 4.61, "least_direct_gap_eV": 4.62, "magnetic_order": "none"}, "structure": {"cell": {"a": 9.022, "b": 5.793, "c": 11.239, "beta": 107.94}, "sites": [["Ga", "4e", 0.1975, 0.0032, 0.0487], ["Br", "4e", 0.0015, 0.718, 0.3881], ["Br", "4e", 0.3229, 0.2553, 0.4537], ["Br", "4e", 0.3269, 0.7341, 0.7064]], "relaxed_in": "r²SCANh", "starting_structure": "a measured one from the Crystallography Open Database", "before_relaxation": {"space_group": "P2_1/c", "cell": {"a": 8.874, "b": 5.637, "c": 11.006, "beta": 107.81}, "sites": [["Ga", "4e", 0.2005, 0.0022, 0.0496], ["Br", "4e", 0.0014, 0.7233, 0.385], ["Br", "4e", 0.3276, 0.2485, 0.4531], ["Br", "4e", 0.3297, 0.7439, 0.7096]]}}, "measured": ["Measured at an unlisted temperature: a = 8.874 Å, b = 5.637 Å, c = 11.006 Å and β = 107.81° (Zeitschrift für Kristallographie 219, 88, 2004; COD 8103998). The relaxed volume is 6.6% larger. In the measured cell, the relaxed fractional coordinates put every atom within 0.07 Å of its measured place."], "notes_on_the_results": {"notes": ["Relaxed GaBr₃: space group P2_1/c, 16 atoms in the primitive cell, 34.92 Å³ per atom, 3.68 g/cm³", "Neighbours: Ga has 4 Br (2 at 2.26 and 2 at 2.46 Å) [GaBr₄ tetrahedron, angles 93 to 122°]. Br1 has 2 Ga at 2.46 Å (87° apart). Br2 has 1 Ga at 2.26 Å. Br3 has 1 Ga at 2.26 Å. The shortest Ga–Ga distance is 3.39 Å.", "The strongest bonds, judged by their lengths, form separate Ga₂Br₆ groups, and the shortest contact between those is Br–Br at 3.98 Å.", "Formation energy: −0.978 eV per atom, from α-Ga (space group Cmce) and solid Br₂ (space group Cmce).", "Magnetism: no moments.", "r²SCAN had relaxed the crystal to 34.93 Å³ per atom.", "Band gap (r²SCANh): 4.61 eV, indirect, from a point near k = (0.4, 0.42, 0.16) to Γ. The least direct gap is 4.62 eV, at Γ. On this structure r²SCAN's gap is 3.90 eV, and its least direct gap is 3.92 eV. Here k is in the reciprocal axes of the conventional cell."]}, "run_times": {"this_calculation": ["r²SCAN single point, 2 runs (16 atoms): 5 s (9 k-points) and 13 s (24 k-points, spin-polarised) on 4 vCPUs (AMD EPYC).", "r²SCAN single point (16 atoms, 72 k-points): 12 s on 16 vCPUs (AMD EPYC).", "r²SCAN relaxation, 2 runs (16 atoms): 6 s (72 k-points, 2 steps) and 7 s (24 k-points, 6 steps) on 16 vCPUs (AMD EPYC).", "r²SCANh relaxation (16 atoms, 9 k-points, 4 steps): 22 s on 16 vCPUs (AMD EPYC).", "r²SCAN single point with band energies (16 atoms, 24 k-points, bands at 56 k-points): 8 s on 16 vCPUs (AMD EPYC).", "r²SCAN single point with band energies, 3 runs (16 atoms, 24 k-points): from 8 s (bands at 15 k-points) to 9 s (bands at 8 k-points) on 4 vCPUs (AMD EPYC), summing to 26 s.", "r²SCANh single point with band energies (16 atoms, 12 k-points, bands at 1 k-point): 16 s on 16 vCPUs (AMD EPYC).", "Together these used 22 vCPU-minutes."]}}